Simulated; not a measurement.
{"formula": "Cs2NaTi3F12", "space_group": "R-3m", "property": "magnetic ordering temperature, exchange couplings and magnons", "method": {"name": "r²SCAN+U (U = 1.4 eV on Ti) fit to collinear orders' energies, with a classical Monte Carlo", "program": "The DFT code and UppASD 6.0.2", "known_error": "On oxides and fluorides with a U it was mostly too low, and came within a quarter of the measured ordering temperature for 7 of 9 in our first test but only 1 of 11 in a second, where it gave 0.1 to 2 times the measured one, and it was far too high for a ferromagnetic iodide."}, "notes": ["These values belong to the calculated collinear order, which may well not be the real one, and another order would have others.", "The couplings are from the energies of collinear orders, with the relaxed crystal held. 14 runs were made, in cells of up to 36 atoms. The k-meshes have 18 to 27 points.", "The Curie–Weiss temperature is much rougher than an ordering temperature, and can have the wrong sign where couplings compete.", "A coupling's neighbours are the number of such pairs that an atom of its first site has, on average.", "With the same couplings, quantum spins S would have mean-field and Curie–Weiss temperatures (S + 1)/S times as large as these classical ones.", "With a U the couplings and magnons may still be too strong. Classical spins order too low, which can hide that in the temperature.", "The remaining notes are on the crystal's structure and ground state.", "In our tests on five chlorides and bromides, the gap in r²SCAN with a U was up to 1.5 eV too narrow. We have tested no fluoride, whose gap may be several eV too narrow.", "r²SCAN+U can choose the wrong magnetic order, or give one to a crystal that really has none.", "A U can give moments to a compound with one d electron that really has none, as it does the metal SrVO₃, and VO₂, whose ions really pair."], "caution": "Some of these results are doubtful; see the notes after them.", "structure": {"cell": {"a": 7.615, "c": 18.236}, "sites": [["Cs", "6c", 0, 0, 0.3799], ["Na", "3a", 0, 0, 0], ["Ti", "9d", 0.5, 0, 0.5], ["F", "18h", 0.1317, 0.8683, 0.178], ["F", "18h", 0.1493, 0.8507, 0.9364]], "relaxed_in": "r²SCAN+U (U = 1.4 eV on Ti)", "starting_structure": "a calculated one from the Alexandria database"}, "values": {"curie_temperature_K": 3.7, "mean_field_temperature_K": 9.5, "curie_weiss_temperature_K": 9.5, "model_keeps_the_order": true, "magnon_bandwidth_meV": 7.5, "mean_spins_with_what_they_induce_μB": {"Ti": 1.0}, "chief_couplings": [{"pair": "Ti–Ti", "distance_Å": 3.81, "neighbours": 4, "J_meV": 0.61}, {"pair": "Ti–Ti", "distance_Å": 6.6, "neighbours": 4, "J_meV": 0.01}, {"pair": "Ti–Ti", "distance_Å": 7.62, "neighbours": 4, "J_meV": -0.01}, {"pair": "Ti–Ti", "distance_Å": 7.62, "neighbours": 2, "J_meV": 0.0}]}, "ground_state": {"method": "r²SCAN+U", "program": "dft", "energy_above_hull_meV_per_atom": 0, "magnetic_order": "ferromagnetic", "kind_of_order_is_decided_in_this_method": false}, "notes_on_the_results": {"notes": ["They are fitted to E = −Σ J e·e over pairs of unit vectors, so a positive J favours parallel spins. There are 7 couplings, out to 7.6 Å, which take in those of longer bonds. Of the couplings, 3 are too small to tell from none, and taken as none. The fit misses the energies by 0.00 meV per spin, where those energies span 1.7 meV per spin.", "All of one atom's couplings add up to: Ti +2.45 meV.", "In the model this order is stable against every small turn, so no spiral, canting or other order lies lower.", "In one direction its order has next to no stiffness, since its layers or chains are hardly coupled or since couplings cancel, and a lone layer or chain of such spins never quite orders. So the Monte Carlo's figure is only an estimate: the temperature at which the order spreads across the finite sample that was simulated, or across one of its layers. Whether and where the real crystal orders would depend on its anisotropy and on quantum fluctuations, which are left out.", "The magnons are from linear spin-wave theory without anisotropy, and some spins twist almost freely, at least in one direction, so no stiffness is given for the long waves.", "The remaining notes are on the crystal's structure and ground state.", "The magnetic order is undecided, since the lowest states are too close to rank with confidence."]}, "run_times": {"this_property": ["r²SCAN+U single point, 12 runs (36 atoms, spin-polarised): from 10 s to 37 s (both of those: 18 k-points) on 16 vCPUs, summing to 3.9 min.", "r²SCAN+U single point, 2 runs (18 atoms, 3×3×3 k-mesh, spin-polarised): 29 to 43 s each on 4 vCPUs (Intel Xeon).", "UppASD, classical Heisenberg Monte Carlo temperature scan with the model's ground state and spin waves (3 spins and 21 couplings per cell, supercells of some thousands of spins): 35 s on 16 vCPUs (AMD EPYC).", "Together these used 76 vCPU-minutes."]}}